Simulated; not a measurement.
{"formula": "Ni2Pd3Cu3", "space_group": "Immm", "property": "magnetic ground state among collinear orders", "method": {"name": "r²SCAN", "program": "dft", "known_error": "On metals of V to Ni other than oxides and halides in our tests, it told rightly whether a magnet has a net moment or is an antiferromagnet in 82 of 96, made strong magnets' net moments 14% too large on average, and gave moments to 13 of 22 that have no magnetic order. Its competing phases and elements may have used any of our builds. Put on one zero, their energies agreed within 0.13 meV per atom in nine of ten, but about one magnetic run in fifty ended in another state."}, "notes": ["The moments are spins alone, and a site's is that within a sphere whose radius is about 0.4 of its atom's shortest bond.", "A label such as Pd1 counts that element's sites, in the structure's order.", "Moments that are too large can reverse the polarisation's sign, as they do in iron.", "In our tests r²SCAN made most magnetic metals' net moments too large, a few by over half. A weak moment can be several times too large, and even a large one may not be real."], "caution": "Some of these results are doubtful; see the notes after them.", "structure": {"cell": {"a": 3.543, "b": 3.794, "c": 15.052}, "sites": [["Ni", "4i", 0, 0, 0.2496], ["Pd", "2a", 0, 0, 0], ["Pd", "4j", 0.5, 0, 0.369], ["Cu", "2c", 0.5, 0.5, 0], ["Cu", "4j", 0.5, 0, 0.1307]], "relaxed_in": "r²SCAN", "starting_structure": "a calculated one from the Alexandria database"}, "values": {"magnetic_order": "ferromagnetic", "kind_of_order_is_decided_in_this_method": true, "net_moment_μB_per_formula_unit": 1.93, "magnetisation_T": 0.22, "site_moments_μB": {"Ni": 0.84, "Pd1": 0.05, "Pd2": 0.15, "Cu2": 0.04}, "spin_polarisation_at_fermi_level_percent": -72, "list_of_orders": [{"order": "parallel spins", "energy_meV_per_magnetic_atom": 0}, {"order": "spins opposed in none of the Ni–Ni pairs at 2.60 Å and all at 7.51 Å", "energy_meV_per_magnetic_atom": 7.0}, {"order": "spins opposed in 1/4 of the Ni–Ni pairs at 2.60 Å and none at 7.51 Å", "energy_meV_per_magnetic_atom": 18.7}, {"order": "spins opposed in 1/4 of the Ni–Ni pairs at 2.60 Å and all at 7.51 Å", "energy_meV_per_magnetic_atom": 29}, {"order": "spins opposed in all of the Ni–Ni pairs at 2.60 Å and none at 7.51 Å (0.7 μB on Ni)", "energy_meV_per_magnetic_atom": 66}]}, "ground_state": {"method": "r²SCAN", "program": "dft", "energy_above_hull_meV_per_atom": 66}, "notes_on_the_results": {"notes": ["By their coarse meshes of k-points, the list's energies can be several meV off.", "The polarisation is averaged over about 0.1 eV, and is negative since it favours the minority spin.", "This is the lowest state found from 13 collinear starts. The list's distances and energies, per Ni, are from rougher runs with fewer k-points, on the structure relaxed from parallel spins. With the full k-points, and relaxed only where that promised a gain, the best other state lies 7.4 meV per Ni higher. The list leaves out further states, from +36 up."]}}